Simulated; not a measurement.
{"formula": "Nd2Tl", "space_group": "P6_3/mmc", "property": "electric field gradients and quadrupole couplings", "method": {"name": "r²SCAN", "program": "our DFT code", "known_error": "In our tests on 74 crystals, none a known magnet or with a U, 83 quadrupole couplings lay typically 10% from the measured ones, but small ones can be far off, and in four salts with nearly degenerate d orbitals Fe's Mössbauer splittings were mostly 1.6 to 3 times too large."}, "notes": ["The gradients are for atoms at rest. Vzz is the tensor's principal value of largest size. A site's number counts its element's sites in the structure's order.", "Spin–orbit coupling is left out, which can move the gradients at and beside Tl. In our tests it moved some heavy elements' by next to nothing, and Bi's in Bi₂Se₃ by over half.", "We haven't compared a gradient at Tl with measurement, so the known error doesn't cover it.", "The gradients are those of the magnetic state, whose order, uneven filling of the orbitals or slight distortion can give a site a gradient or an asymmetry that the structure's symmetry forbids. Where it makes a site's atoms differ, the largest is given.", "In our tests on five metals of lanthanides with 4f in the core, each relaxed in both codes, our DFT code's and VASP's gradients at atoms other than the lanthanide and Pt differed by up to a quarter, and small ones and their asymmetries by more.", "The remaining notes are on the crystal's structure and ground state.", "Nd is calculated as trivalent, with its 4f electrons held in the core, so their moment and levels are left out. Its PAW file is pslibrary's, regenerated with an added f projector that was set by agreement with VASP.", "The ground state's values with spin–orbit coupling are our DFT code's without it, plus the changes that VASP finds in r²SCAN, since our DFT code can't add it with our PAW files that hold 4f electrons in the core.", "r²SCAN can give a metal moments that are too large, or that the real one lacks, and can choose the wrong order."], "structure": {"cell": {"a": 5.562, "c": 6.947}, "sites": [["Nd", "2a", 0, 0, 0], ["Nd", "2c", "1/3", "2/3", 0.25], ["Tl", "2d", "1/3", "2/3", 0.75]], "relaxed_in": "r²SCAN", "starting_structure": "a measured one from the Crystallography Open Database"}, "values": {"sites": {"Nd1": {"Vzz_1e21_V_per_m2": null}, "Nd2": {"Vzz_1e21_V_per_m2": null}, "Tl": {"Vzz_1e21_V_per_m2": 2.94, "asymmetry": 0.0, "Vzz_axis": "along c (towards a neighbouring Nd)"}}}, "ground_state": {"method": "r²SCAN", "program": "our DFT code", "energy_above_hull_meV_per_atom": 9, "magnetic_order_without_4f_moments": "ferromagnetic"}, "notes_on_the_results": {"notes": ["In 10²¹ V/m², Vzz comes out as +2.19 (asymmetry 0.00) at Nd1 and −0.14 (asymmetry 0.00) at Nd2. That isn't given as a value, since the 4f electrons are frozen as a round shell, which leaves out their own gradient.", "By Löwdin's projections, Tl's p orbital along the axis of Vzz holds 0.85 electrons, and the two across it 0.85 each on average. These counts move charge from anions to cations, so they compare only between sites with like neighbours, and to about 0.03 electron. In our tests an imbalance of under 0.2 electron followed the gradient poorly."]}, "run_times": {"this_property": ["Our DFT code, r²SCAN single point with electric field gradients, 2 runs (6 atoms, spin-polarised): 21 s (1,296 k-points) and 31 s (2,700 k-points) on 16 vCPUs (AMD EPYC).", "Our DFT code, r²SCAN single point (6 atoms, 700 k-points, spin-polarised): 50 s on 4 vCPUs (AMD EPYC).", "Together these used 17 vCPU-minutes."]}}